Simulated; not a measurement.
{"formula": "FeNpO4", "space_group": "P2_1/c", "property": "orbital make-up of the electronic states", "method": {"name": "r²SCAN+U (U = 2.5 eV on Fe and 1 eV on Np), with Löwdin's projections of the states", "program": "dft", "known_error": "We haven't tested it with a U on an f shell, and without a U another choice of orbitals often changes a share by 10 to 60% of itself, and typically moves a centre by 0.1 eV, or by 0.3 for an early metal's d and 0.7 for a metal's p."}, "notes": ["The DFT code projects the states on free atoms' orbitals, made orthogonal by Löwdin's method, and our own script averages over energy, so counts and shares are approximate.", "A shell's centre is the mean energy of the middle 80% of its filled states, over all its element's atoms, and its marks are the means around their 10% and 90% points. Its count includes its share of the bonds, so a formally empty shell has one too.", "What a shell has below the lowest energy that is counted, as in the 2s bands of N, O and F, is left out, so its count can be short.", "Energies are from the valence-band top, and states are counted down to −12 eV. A shell may have gaps between its marks, so its centre is a mean and needn't be a level. Weight in a distant band can pull a mark far out, and the centre too.", "The U lowers the filled states of the shell that it acts on and raises the empty ones, so these figures depend on its size.", "In reality the 5f states of Np are much changed by spin–orbit coupling and by correlation, which are left out, so their figures are only a rough guide.", "The shares of the highest filled and the lowest empty state are means over any states that are degenerate with them. Those within 0.3 eV can differ, since a flatter band nearby can outweigh that state.", "The rest of the states lies in shells that aren't named, such as most elements' outer s, or in no orbital, as between the atoms. Most metals' empty p shells aren't projected on, so their neighbours' counts and shares take in part of that weight.", "The d shell of Np is wide enough to take in part of the neighbours' states, so its weight in the filled states can be too high.", "The remaining notes are on the crystal's structure and ground state.", "The ground state's moments on neptunium are the spins alone, without the orbital moments that spin–orbit coupling brings. The real moments on neptunium, and their order, may be quite different, or they may vanish.", "In our tests on oxides, the gap in r²SCAN with a U missed measured ones by 0.5 eV on average, and was about as often too wide as too narrow.", "With spin–orbit coupling a gap in r²SCAN+U is usually too narrow, so it needn't be nearer the real one than the gap without.", "r²SCAN+U can choose the wrong magnetic order, or give one to a crystal that really has none."], "caution": "The crystal's structure or ground state is in some doubt; see the notes after the results.", "values": {"filled_shells": {"Fe 3d": {"electrons_per_atom": 6.1, "centre_eV": -3.78, "lower_mark_eV": -6.0, "upper_mark_eV": -0.4}, "Np 6d": {"electrons_per_atom": 1.6, "centre_eV": -4.9, "lower_mark_eV": -6.3, "upper_mark_eV": -3.0}, "Np 5f": {"electrons_per_atom": 3.6, "centre_eV": -2.76, "lower_mark_eV": -4.7, "upper_mark_eV": -1.5}, "O 2p": {"electrons_per_atom": 4.6, "centre_eV": -3.81, "lower_mark_eV": -5.8, "upper_mark_eV": -2.0}}, "shares_within_0.3_eV_of_the_valence_band_top_percent": {"Fe 3d": 78, "Np 5f": 11, "O 2p": 9, "Np 6d": 1, "the rest": 2}, "shares_within_0.3_eV_of_the_conduction_band_bottom_percent": {"Np 5f": 89, "O 2p": 7, "Fe 3d": 2, "Np 6d": 1, "the rest": 2}, "shares_of_the_highest_filled_state_percent": {"Fe 3d": 89, "O 2p": 9, "Np 6d": 1, "the rest": 2}, "shares_of_the_lowest_empty_state_percent": {"Np 5f": 93, "O 2p": 4, "the rest": 3}}, "structure": {"cell": {"a": 5.692, "b": 4.952, "c": 6.073, "beta": 114.78}, "sites": [["Fe", "2a", 0, 0, 0], ["Np", "2d", 0.5, 0, 0.5], ["O", "4e", 0.173, 0.1954, 0.3709], ["O", "4e", 0.3424, 0.703, 0.6582]], "relaxed_in": "r²SCAN+U (U = 2.5 eV on Fe and 1 eV on Np)", "starting_structure": "a calculated one from the Alexandria database"}, "ground_state": {"method": "r²SCAN+U", "program": "dft", "energy_above_hull_meV_per_atom": 140, "magnetic_order": "antiferromagnetic"}, "notes_on_the_results": {"notes": ["The remaining notes are on the crystal's structure and ground state.", "The electrons with a U may settle in several states, and this is the lowest that a search found in this cell."]}, "run_times": {"this_property": ["r²SCAN+U single point with density of states (12 atoms, 6×6×6 k-mesh, 1,210-point k-mesh for the density of states, spin-polarised): 2.4 min on 16 vCPUs (Intel Xeon)."]}}